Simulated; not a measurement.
{"formula": "La3Ga8Al3", "space_group": "Immm", "property": "plasma frequency and Fermi velocity", "method": {"name": "r²SCAN", "program": "The DFT code and BoltzTraP2 26.3.1", "known_error": "In our tests on 28 metals, its plasma frequencies missed the measured ones by 13% in the median and were mostly too high, most of all in the magnets Fe and FeSn, at 1.7 and 2.6 times the measured."}, "notes": ["BoltzTraP2 interpolated the bands from 2236 irreducible k-points. The sums over the Fermi surface are at 300 K, without spin–orbit coupling. The plasma frequency is Drude's, unscreened. All electrons are taken to have one mean free path λ, which isn't calculated. Correlations that make electrons heavier are left out."], "structure": {"cell": {"a": 4.348, "b": 9.934, "c": 13.181}, "sites": [["La", "2a", 0, 0, 0], ["La", "4i", 0, 0, 0.3153], ["Ga", "8l", 0, 0.2745, 0.1387], ["Ga", "8l", 0, 0.3683, 0.3351], ["Al", "2d", 0.5, 0, 0.5], ["Al", "4h", 0, 0.2175, 0.5]], "relaxed_in": "r²SCAN", "starting_structure": "a calculated one from the Alexandria database"}, "values": {"plasma_frequency_eV": 3.77, "rms_fermi_velocity_1e5_m_per_s": 6.45, "resistivity_times_mean_free_path_1e-16_ohm_m2": 24.1, "lowest_plasma_frequency_eV": 3.36, "highest_plasma_frequency_eV": 4.13, "resistivity_times_mean_free_path_along_best_axis_1e-16_ohm_m2": 21.5, "resistivity_times_mean_free_path_along_worst_axis_1e-16_ohm_m2": 27.8}, "ground_state": {"method": "r²SCAN", "program": "dft", "energy_above_hull_meV_per_atom": 44, "magnetic_order": "none"}, "notes_on_the_results": {"notes": ["The plasma frequency is 4.13 eV along c, 3.78 along b and 3.36 along a, with a root mean square of 3.77. On their own k-mesh, these sums have 0.27 states per eV and atom at the Fermi level.", "The resistivity times λ is 21.5 × 10⁻¹⁶ Ω m² along c, 23.8 along b and 27.8 along a, with a harmonic mean of 24.1."]}, "run_times": {"this_property": ["r²SCAN single point with band energies, 10 runs (14 atoms, 160 k-points): from 12 s (bands at 54 k-points) to 54 s (bands at 1,118 k-points) on 16 vCPUs (AMD EPYC), summing to 5.2 min.", "BoltzTraP2, band interpolation and Boltzmann transport, 5 runs (14 atoms): from 4 s (6 bands, 54 irreducible k-points) to 33 s (7 bands, 2,236 irreducible k-points) on 4 vCPUs (AMD EPYC), summing to 56 s.", "Together these used 87 vCPU-minutes."]}}